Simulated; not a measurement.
{"formula": "BaCa(CO3)2", "space_group": "P2_1/m", "property": "point defect", "of": {"defect": "Ba on Ca's site"}, "method": {"name": "DD-RSH-CAM supercell at one k-point, with the atoms held where r²SCAN left them after a search in PBEsol, and corrected for its size", "program": "VASP 6.6.1, with our DFT code for the band gap and the permittivities, and pydefect 0.10.1 for the correction", "known_error": "This sort of defect wasn't checked systematically, but donors' levels deeper than 0.1 eV were 0.4 eV from measured ones on average, and anion vacancies' 0.2 eV."}, "notes": ["Charges from +2 to −2 were calculated, in a supercell of 80 atoms whose images lie 10.3 Å apart. There, at one mean-value k-point, away from Γ, VASP relaxed 14 defect structures with PBEsol, and then, with r²SCAN, the best at each charge that the defect held. A relaxation stops, often at its first step in the second functional, once it is predicted to gain under 4 meV more in the first or 8 meV in the second, and that gain is counted. One that runs out of steps may have up to 50 meV left. The size correction (after Kumagai and Oba) uses a static permittivity of 7.4 to 9.6 by axis.", "VASP then ran DD-RSH-CAM on four of the defect's structures and on the perfect cell, with the atoms held. Those are the states that were stable in r²SCAN or might become so, and the hybrid hasn't tested any other charge. The valence-band top is the perfect cell's highest level, moved by r²SCAN's step from its k-point to the true top, and the gap of 9.4 eV is DD-RSH-CAM's by our DFT code. DD-RSH-CAM's share of exact exchange falls from 100% at short range to 37% at long range, which is the inverse of the crystal's electronic permittivity, and is half way between at 0.3 Å.", "An electron that might trap itself beside it wasn't sought. This Ba has its usual valence at a charge of 0, so at −2 the last electrons may be trapped on the host's atoms beside it. Only the nearest neighbours are listed, so longer bonds may be left out.", "In our tests on nine oxides of Zn, Cd or main-group metals, DD-RSH-CAM's gap was always wider than the measured one, by 0.7 eV on average. So this gap may be too wide, and levels may lie nearer one edge or both than is given.", "The remaining notes are on the crystal's structure and ground state.", "The gap in r²SCAN is typically 20 to 30% too narrow, by our tests."], "caution": "Some of these results are doubtful; see the notes after them.", "structure": {"cell": {"a": 6.541, "b": 5.249, "c": 8.094, "beta": 106.21}, "sites": [["Ba", "2e", 0.2102, 0.25, 0.3518], ["Ca", "2e", 0.3038, 0.25, 0.8767], ["C", "2e", 0.7478, 0.25, 0.399], ["C", "2e", 0.7531, 0.25, 0.8854], ["O", "2e", 0.64, 0.25, 0.5085], ["O", "2e", 0.9374, 0.25, 0.8638], ["O", "4f", 0.1923, 0.5382, 0.6538], ["O", "4f", 0.3475, 0.5394, 0.1064]], "relaxed_in": "r²SCAN", "starting_structure": "a measured one from the Crystallography Open Database"}, "values": {"host_band_gap_eV": 9.44, "stable_charges": null, "transition_levels": [{"charges": "+1/0", "above_valence_band_eV": null, "below_conduction_band_eV": null}, {"charges": "0/-1", "above_valence_band_eV": null, "below_conduction_band_eV": null}, {"charges": "-1/-2", "above_valence_band_eV": null, "below_conduction_band_eV": null}]}, "ground_state": {"method": "r²SCAN", "program": "our DFT code", "energy_above_hull_meV_per_atom": 0, "magnetic_order": "none"}, "notes_on_the_results": {"notes": ["The study in r²SCAN has these doubts. At a charge of −1, but for the move of the conduction-band bottom to HSE06's, electrons are bound hardly more deeply than in the perfect crystal, if at all, and may lie on the host. So that charge isn't counted. A hole traps itself beside it by 0.91 eV, and in the perfect crystal by 0.83 eV, so the defect hardly binds it, and the energy and levels at a charge of +1 aren't counted. Whether a charge more negative than 0 is stable isn't known, since that turns on an energy that this method can't give. The hybrid ran only on its structures, so a level beside a charge of +1 and −1 isn't settled here either.", "As the Fermi level rises through the gap, the defect's charge seems to go from +1 to 0, then −1, then −2. (+1/0) isn't settled, and came out 1.61 eV above the valence-band top and 7.83 eV below the conduction-band bottom. (0/−1) isn't settled, and came out 7.73 eV above the valence-band top and 1.71 eV below the conduction-band bottom. (−1/−2) isn't settled, and came out 7.90 eV above the valence-band top and 1.54 eV below the conduction-band bottom.", "Counting from the valence-band top, the study from r²SCAN's energies, in HSE06's gap of 6.7 eV, has (+1/0) at 0.91 eV; (0/−1) at 5.56 eV; (−1/−2) at 5.57 eV. That puts (+1/0) 5.82 eV, (0/−1) 1.16 eV and (−1/−2) 1.15 eV below HSE06's conduction-band bottom. That study's energy at a charge of +1 isn't plain r²SCAN's, whose self-interaction tends to spread a carrier. The trapped hole's energy is taken from its orbital, as calculated in the same structure without that carrier. Not all of that study's levels are settled.", "At a charge of 0, it has 7 O at 2.52 to 2.68 Å and 1 C at 3.06 Å, where Ca had 7 O at 2.31 to 2.50 Å and 1 C at 2.92 Å. At a charge of −1, with one unpaired electron and 55% of the atoms' spin on one C, it has 7 O at 2.58 to 2.65 Å and 1 C at 3.08 Å, where Ca had 7 O at 2.31 to 2.50 Å and 1 C at 2.92 Å. At a charge of +1, with one unpaired electron and 74% of the atoms' spin on one O, it has 7 O at 2.52 to 2.69 Å and 1 C at 3.06 Å, where Ca had 7 O at 2.31 to 2.50 Å and 1 C at 2.92 Å. At a charge of −2, it has 7 O at 2.52 to 2.72 Å and 1 C at 2.96 Å, where Ca had 7 O at 2.31 to 2.50 Å, and lies 0.3 Å off the site.", "At a charge of +1, DD-RSH-CAM leaves a force of 3.2 eV/Å, net of any in the perfect cell, on an atom, so that state might gain up to some tenths of an eV by relaxing. With self-interaction taken out, the study in r²SCAN traps a hole 0.91 eV from the valence-band top, at a charge of +1. Methods can differ by half an eV or more on such a carrier, even on one structure."]}, "run_times": {"this_property": ["Our DFT code, r²SCAN DFPT permittivity and Born charges with their ground state (20 atoms, 36 k-points, further k-points of its own for the field's response): 12 s on 16 vCPUs (AMD EPYC).", "Our DFT code, RPA@r²SCAN dielectric matrix at one q-point with its ground state (20 atoms, 2 k-points, 1,113 empty bands, 150 eV screening cutoff): 30 s on 16 vCPUs (AMD EPYC).", "Our DFT code, DD-RSH-CAM single point (20 atoms, 24 k-points): 56 s on 16 vCPUs (AMD EPYC).", "Our DFT code, DD-RSH-CAM's screened stand-in single point with band energies (20 atoms, 24 k-points, bands at 2 k-points): 1.8 min on 16 vCPUs (AMD EPYC).", "Our DFT code, r²SCAN single point (20 atoms, 36 k-points): 9 s on 4 vCPUs (AMD EPYC).", "Our DFT code, HSE06 single point with band energies (20 atoms, 24 k-points, bands at 2 k-points): 53 s on 16 vCPUs (AMD EPYC).", "Our DFT code, r²SCAN single point with band energies (20 atoms, 72 k-points, bands at 4 k-points): 15 s on 4 vCPUs (AMD EPYC).", "Our DFT code, r²SCAN DFPT Γ-point phonons, permittivity and Born charges with their ground state (20 atoms, 36 k-points, further k-points of its own for the field's response): 36 s on 16 vCPUs (AMD EPYC).", "pydefect, finite-size charge corrections, 25 runs: 2 to 3 s each on 4 vCPUs, summing to 57 s.", "Its runs, timed or not, include those on the perfect crystal, and the semilocal search for the defect's structures."]}}